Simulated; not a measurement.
{"formula": "CsSmZnTe3", "space_group": "Cmcm", "property": "lattice thermal conductivity", "of": {"temperature_K": 600}, "method": {"name": "the phonons' Boltzmann equation with three-phonon, four-phonon and isotope scattering, and wave-like tunnelling between branches, on forces from r²SCAN+rVV10", "program": "Our DFT code, phono3py 4.13 and FourPhonon 1.3, with our own scripts for the force constants", "known_error": "In our tests near 300 K, some in PBEsol, crystals that were too anharmonic for this method or had imaginary modes came out at 0.3 to 4 times the measured value."}, "notes": ["An element's sites are numbered in the order in which the structure lists them.", "Wavevectors q are in the reciprocal axes of the conventional cell. After ≡ comes the shortest equivalent one.", "Our tests of these vibrations against measurement had no crystal with a partly filled 4f shell in the core.", "The values leave out spin–orbit coupling.", "The remaining notes are on the crystal's structure and ground state.", "Sm is calculated as trivalent, with its 4f electrons held in the core, so their moment and levels are left out. Its PAW file is pslibrary's, regenerated with an added f projector that was set by agreement with VASP.", "Sm's empty 4f level may really lie below the conduction band, and narrow the gap.", "The gap in r²SCAN+rVV10 is typically 20 to 30% too narrow, by our tests.", "With spin–orbit coupling a gap in r²SCAN+rVV10 is usually too narrow, so it needn't be nearer the real one than the gap without.", "The ground state's values with spin–orbit coupling are our DFT code's without it, plus the changes that VASP finds in r²SCAN, since our DFT code can't add it with our PAW files that hold 4f electrons in the core."], "caution": "Some of these results are doubtful; see the notes after them.", "values": {"conductivity_W_per_m_K": null}, "structure": {"cell": {"a": 4.433, "b": 16.716, "c": 11.788}, "sites": [["Cs", "4c", 0, 0.2567, 0.25], ["Sm", "4a", 0, 0, 0], ["Zn", "4c", 0, 0.5404, 0.25], ["Te", "4c", 0, 0.9417, 0.25], ["Te", "8f", 0, 0.3749, 0.5609]], "relaxed_in": "r²SCAN+rVV10", "starting_structure": "a measured one from the Crystallography Open Database"}, "ground_state": {"method": "r²SCAN+rVV10", "program": "our DFT code", "energy_above_hull_meV_per_atom": 0, "magnetic_order_without_4f_moments": "none"}, "notes_on_the_results": {"notes": ["The conductivity isn't settled, since in displacements as large as thermal motion's at 600 K the cubic forces are 31.5% of the harmonic ones, and we trust force constants of the lattice at rest only up to 30%. Its phonons' widths are on average 6.0% of their frequencies. The fitted force constants give no imaginary phonon.", "The solution itself came to 0.52 W/(m K), as a mean over directions. That and the figures below may be far off, and count as no values. In our tests, crystals that were too anharmonic mostly came out at 0.4 to 0.9 times their measured conductivities, but CuI at 4 times. The force constants were fitted to the forces in 118 randomly displaced supercells, with Born charges found by perturbation theory in our DFT code with r²SCAN.", "By direction, the solution came to 0.81 W/(m K) along a, 0.25 along b and 0.51 along c.", "The heat capacity is 1.13 MJ/(m³ K). In displacements as large as classical thermal motion's, the cubic forces are 32% of the harmonic ones. The strongest bonds set that figure, which says little of a loosely held atom. Over all the modes, most of which carry little heat, the phonons' widths are on average 6.0% of their frequencies. Four-phonon collisions make 20% of the scattering of those that carry the heat.", "Half of the heat is carried by phonons below 31 cm⁻¹, and nine tenths below 85, in a spectrum that reaches 194. Half is carried by free paths of over 5.8 nm, in modes that hold 2.5% of the heat capacity. Half is carried by phonons that are faster than 1.3 km/s, and half by those that live longer than 4.6 ps. These medians follow whichever modes still carry the heat, so more scattering can raise them. Those figures are of the mean over directions. In the worst one, half of the heat is carried by modes that hold 0.40% of the heat capacity, and the carriers' velocities have a median component that way of 0.84 km/s, and their lifetimes a median of 6.9 ps. In the best, those are 1.5%, 1.2 km/s and 4.7 ps.", "By frequency, in steps of 20 cm⁻¹ from zero, the shares of the heat are 26, 37, 15, 10, 4, 2 and 2%, with 4% above 140. By branch, counted from the lowest at each wavevector, the first 6 carry 16, 18, 19, 9, 7 and 2%, and the other 30 together 28%.", "These are the 8 modes with the largest shares of the heat on this mesh of 750 wavevectors, each with its number of equivalent wavevectors, its frequency, speed and lifetime, and their joint share: branch 3 at q = (1/15, 0, 0), ×2, 15 cm⁻¹, 3.0 km/s, 38 ps, 4.1%; branch 3 at q = (1/15, 1/5, 0), ×4, 18 cm⁻¹, 2.8 km/s, 10 ps, 1.6%; branch 2 at q = (1/15, 0, 1/5), ×4, 15 cm⁻¹, 1.8 km/s, 22 ps, 1.5%; branch 3 at q = (0, 1/5, 0), ×2, 9 cm⁻¹, 2.2 km/s, 35 ps, 1.4%; branch 2 at q = (1/15, 0, 0), ×2, 9 cm⁻¹, 1.7 km/s, 34 ps, 1.2%; branch 4 at q = (2/15, 1/5, 1/5), ×8, 35 cm⁻¹, 2.4 km/s, 6.9 ps, 1.1%; branch 1 at q = (1/15, 1/5, 0), ×4, 9 cm⁻¹, 1.4 km/s, 30 ps, 1.1%; branch 2 at q = (0, 0, 1/5), ×2, 10 cm⁻¹, 1.7 km/s, 28 ps, 1.1%. The modes nearest Γ also stand for the longer waves that the mesh misses, so their shares, and those of the lowest frequencies, depend on the mesh. The four-phonon rates are sampled at random, so the lifetime and share of a mode that is scattered mostly that way can be far off.", "It would be 23% higher without four-phonon scattering, the same with one isotope of each element, and 1% lower by relaxation times, which treat every collision as resisting the flow. Tunnelling between modes gives 21% of it, or 0.11 W/(m K), which is left out of the shares of the heat above. Our own correction for the longest sound waves, which phono3py's mesh samples poorly, gives 7% of the conductivity. In grains of 100 nm, whose walls scatter every phonon, it is 0.48 W/(m K), or 92% as much. That includes 0.11 W/(m K) of tunnelling, which was calculated again with the walls' scattering added to the modes' widths. Of the heat in those grains, tunnelling aside, half is carried below 34 cm⁻¹ and nine tenths below 89, and the lowest three branches carry 49%. With tunnelling, the conductivity within such a grain is 0.72 W/(m K) along a, 0.22 along b and 0.48 along c. Tunnelling isn't calculated again for the mean values without four-phonon scattering and with one isotope of each element, but is held at 0.11 W/(m K).", "By the fitted force constants, the lowest optical mode at Γ is 25 cm⁻¹, with 41% of its kinetic energy on Te (28% on Te2 and 13% on Te1), 30% on Sm and 29% on Cs; and the lowest mode of the waves that double the cell, at the zone-boundary point q = (1, 0, 0) ≡ (0, 1, 0), is 14 cm⁻¹, moving the atoms mostly along c, with 55% of its kinetic energy on Te (31% on Te2 and 23% on Te1) and 28% on Sm. Under 40 cm⁻¹ the fit can be off by tens of cm⁻¹, and can hide a weak instability. A mode can be low because its atoms are heavy, so these shares needn't show which atom is held most loosely.", "At 600 K its phonons are strongly damped. Heat then also shifts their frequencies, which is left out, and can change the value by a third or more. The 4f levels of Sm, which scatter phonons and hold heat in a real crystal, are left out.", "A separate calculation of its harmonic spectrum, by frozen waves, found no imaginary mode at its own wavevectors.", "The remaining notes are on the crystal's structure and ground state.", "The ground state's band edges weren't searched for again with spin–orbit coupling, so its gap with that may be too wide."]}, "run_times": {"this_property": ["Drawing of randomly displaced supercells: 1 s on 4 vCPUs (AMD EPYC).", "Our DFT code, r²SCAN+rVV10 single point, 122 runs: from 9 s (48 atoms, 4 k-points) to 54 s (60 atoms, 12 k-points) on 16 vCPUs, summing to 39 min.", "Our DFT code, r²SCAN DFPT permittivity and Born charges with their ground state (12 atoms, 48 k-points, 256-point k-mesh for the field's response in a reduced basis): 5.2 min on 16 vCPUs (AMD EPYC).", "phono3py and FourPhonon, phonon Boltzmann transport with three-phonon scattering and randomly sampled four-phonon processes, after a fit of force constants to given forces (12 atoms, 750 three-phonon q-points): 6.4 min on 16 vCPUs (Intel Xeon).", "Together these used 14 vCPU-hours."]}}